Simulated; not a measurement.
{"formula": "Sc3Cu2Al7", "space_group": "R-3m", "property": "optical response and colour of a metal", "method": {"name": "r²SCAN", "program": "dft", "known_error": "In our tests on 21 metals, its reflectance near 633 nm missed the measured one by 4 percentage points in the median, but by 19 to 28 in copper, TiN and AuAl₂, and in an earlier test by 38 in VN."}, "notes": ["The spectrum is that of independent particles, without local fields or spin–orbit coupling. The free electrons' damping isn't calculated, but taken as 0.1 eV. The transitions between bands are smeared by 0.1 eV, and their lifetimes, which would smooth peaks and dips, are left out.", "A reflectance is a flat surface's at normal incidence, and the colour is that of its mirror reflection in daylight. They and ε are means over polarisations. The film is free-standing and has that mean ε, and the sunlight is AM1.5G. The sphere is far smaller than the wavelength, and a value for a range is a mean over photon energy.", "The lowest plasmon is taken as the first energy at which ε₁ rises through zero with an ε₂ under 2, or under 5 if that zero is sharp. The strongest peak of energy loss can lie far higher. Over 8 eV ε₁ often grazes zero, so the plasmon can be many eV wide, and another zero could have counted. Its energy hasn't been tested against measurement."], "structure": {"cell": {"a": 5.309, "c": 24.702}, "sites": [["Sc", "3a", 0, 0, 0], ["Sc", "6c", 0, 0, 0.143], ["Cu", "6c", 0, 0, 0.3348], ["Al", "3b", 0, 0, 0.5], ["Al", "18h", 0.1638, 0.8362, 0.2535]], "relaxed_in": "r²SCAN", "starting_structure": "a calculated one from the Alexandria database"}, "values": {"unscreened_plasma_energy_of_free_electrons_eV": 3.72, "least_unscreened_plasma_energy_over_polarisations_eV": 3.51, "polarisation_of_plasmon_and_onset": "none, as they are those of the mean ε", "lowest_plasmon_eV": 15.24, "interband_onset_eV": null, "reflectance_percent": {"450 nm": 59, "550 nm": 58, "633 nm": 59, "650 nm": 59}, "permittivity_at_633_nm": {"ε1": 0.28, "ε2": 28}, "interband_ε2": {"0.5 eV": 40, "0.75 eV": 27, "1 eV": 27, "1.25 eV": 32, "1.5 eV": 34, "2 eV": 28, "3 eV": 17, "5 eV": 9.6}, "colour_CIELAB": {"L*": 81, "a*": 1, "b*": 0, "C*": 1}, "sunlight_absorbed_by_an_opaque_piece_percent": 41, "daylight_through_a_10_nm_film_percent": 17, "width_of_hyperbolic_range_eV": 0.0, "absorption_of_a_small_sphere_in_water_um2_per_um3": {"400 to 700 nm": 12, "700 to 1350 nm": 3.9}, "mean_interband_ε2_from_800_to_2500_nm": 30}, "ground_state": {"method": "r²SCAN", "program": "dft", "energy_above_hull_meV_per_atom": 16, "magnetic_order": "none"}, "notes_on_the_results": {"notes": ["The free electrons' plasma energy is 3.72 eV (3.8 across c and 3.5 along c). The mean ε₁ first rises through zero at 0.82 eV, but with an ε₂ of 28 that is too damped to count as a plasmon. The lowest zero that is sharp, or has little loss, is the plasmon at 15.24 eV.", "Up to 8 eV, the mean ε₂ of the transitions between bands has a local peak of 35 at 1.5 eV. It is already over 1 at 0.3 eV, the lowest energy that is looked at, so no onset is given. A clear window, in which it stays under 1 just above the plasmon, is looked for only where the plasmon lies under 5 eV.", "At 633 nm, by axis, ε is 0.83 + 29i across c and −0.84 + 27i along c.", "The absorption of a small sphere of it in water has no strong, clear peak between 0.5 and 5 eV, but rises to 52 μm² per μm³ by 5 eV. The sphere's plasmon needs ε₁ near −3.5 and a small ε₂.", "From 1.79 eV to 2.00 eV, ε₁ is negative for one polarisation and positive for another, and that is the widest of several such stretches. But to count as hyperbolic it has to be larger in size than ε₂ in both, and no such range is 0.05 eV wide. Within that stretch it comes nearest at 1.92 eV, where ε is 1.0 + 29i across c and −1.3 + 28i along c."]}, "run_times": {"this_property": ["r²SCAN single point with independent-particle optics (12 atoms, 320 k-points, 123 bands, k·p interpolation between the k-points): 62 s on 4 vCPUs (AMD EPYC)."]}}